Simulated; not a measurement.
{"step": "Cu(Me-amd)* → Cu* + Me-amd*", "covered_by": "Me-amd*, 4 in the cell, or 2.2 a nm²", "abbreviations": {"Me-amd": "N,N'-dimethylacetamidinate, C4H9N2"}, "face": "θ-CuAl₂(001)", "about": "Part of a network of reactions for the thermal atomic layer deposition of CuAl2 on itself. The slab was cut from the crystal at rev-vdW-DF2's lattice (a = 6.044, c = 4.870 Å), and is 7.1 Å thick, with its lowest 55% of atoms held and Al outermost. In rev-vdW-DF2 it had the lowest surface energy of 29 endings of 9 low-index faces that aren't polar, each in its smallest cell, at chemical potentials midway between those of the film's equilibria with its two neighbouring solids. In rev-vdW-DF2's tests of this slab with Cl, CO and an adatom, a finer k-mesh than the energies' moved an energy of adsorption by up to 0.07 eV (5.8%), a wider cell (where the site was the same) by 0.02 eV (1.8%), and more held layers by 0.10 eV (8.0%), where the percentages are of those energies' mean size. The film is taken to be this form of the crystal, though it may grow in another, or be amorphous.", "method": "Plane-wave PAW DFT in our DFT code. rev-vdW-DF2 made the structures and vibrations, from starts that learned potentials proposed, and r²SCAN+rVV10, optB88-vdW and RPBE are single points on those structures. optB88-vdW is close kin to rev-vdW-DF2, so their agreement shows little. RPBE has no dispersion, so it binds large fragments too weakly, to the slab and to each other. A star marks what is adsorbed. Energies are electronic, with no zero-point energy unless they say so. PET-MAD ran with D3 dispersion. The slab is Al80Cu30, with its lowest 60 atoms held, in a cell of 1.83 nm² by 25 Å, with a dipole correction. Its k-mesh is 2×2 shifted for structures and 3×3 for energies, which are extrapolated from a Gaussian smearing of 0.2 eV. Each energy had a search for lower electronic states. rev-vdW-DF2's also tested for a magnet, and the other methods have spin only where it found one. In a bond or a structure the slab's atoms are marked (s) and the layer's (l), and z is from the slab's highest atom under the layer alone. Atoms count as bonded within 1.22 times the sum of their covalent radii plus 0.1 Å, and hollows of different stacking aren't told apart. Wavenumbers are with the slab held still, so by the reduced mass the stretch of a bond to one of its atoms is too low, by up to about half where that atom is much the lighter. The layer is held still too, so the stretch of a heavy atom's bond to one of its light atoms can be several times too low. The layer's copies are spectators, and whatever the equation names is added to them. Every structure has that same count, which stay whole on the slab but are arranged anew, and its energy is taken against the layer alone, as its own search arranged it, which needn't be the lowest way. What is added can squeeze the spectators into the rest of a small cell, which can cost more than on a wide face at this coverage. Only a metal atom that is added, bare or in a complex, may bond to spectators, and not if one of its ligands is their like. Any other bond to one counts as another species, and so as another step. Whether such a layer would form, or last at a process's temperature, isn't tested here. Each reactant and product is at its lowest found, in a cell of its own with the whole layer. But Cu(Me-amd)* was sought by landing the free molecule, so a lower form may lie behind a barrier. A path may pass through such a form, and the values still count from the given one.", "the_layer_alone_in_rev-vdW-DF2": {"copies_by_their_bonds": {"N to 1 Al (×2)": 4}}, "search": "The learned potential PET-MAD began 32 scans, tried tops in 112 further arrangements of the spectators, and refined the lowest. DFT tried 1 of its lowest paths, and a lower one may exist. Moves between sites, of the spectators too, are taken to be faster than the step.", "known_errors": ["Against 15 barriers of small molecules on Ru, Rh, Ir and NiAl, derived from measurements (three are those of functionals that match molecular beams, one of them RPBE), the mean absolute error was 0.41 eV (46% of the mean size) in rev-vdW-DF2, 0.50 (55%) in r²SCAN+rVV10, 0.35 (39%) in optB88-vdW and 0.16 (18%) in RPBE. On average rev-vdW-DF2 put the 7 from the gas 0.56 eV (77%) too low, the 5 splittings on the surface 0.29 eV (31%) too low and the 3 recombinations 0.28 eV (22%) too high. In rev-vdW-DF2, 29 differences between them of over 0.2 eV (0.87 on average) were 58% off, and 86% had the right sign. So rev-vdW-DF2 missed our pass mark (0.2 eV and 25%, with differences under 50% off and 85% right in sign). RPBE met it. Trends between faces are barely tested. No measured case had a halogen, a precursor or a large ligand, or was on Mo or a silicide.", "In all 26 whole reactions that were checked against tabulated enthalpies (of metal halides, carbonyls and RuO₄), all four methods put the way from the gaseous precursor to the film too far uphill, by a mean 1.6 to 1.9 eV a molecule (47% to 57% of the mean size). Their spread doesn't show this error, and how it's shared among the steps is unknown.", "That check is of clean faces. Among spectators only two values were checked, water's binding among O on Ru and CO's barrier to burning among O on Rh (with 0.44 of a layer, against the measured 0.5), and the mean absolute error was 0.18 eV (20% of the mean size) in rev-vdW-DF2, 0.33 (37%) in r²SCAN+rVV10, 0.18 (21%) in optB88-vdW and 0.27 (30%) in RPBE. These are too few for a pass.", "A lower arrangement may exist. A fragment that is no step's reactant has seldom had such a start.", "Of 161 random states and tops on covered faces, a search twice as long from another seed found one lower by over 0.1 eV for 29 (18%), by 1.12 eV at most, and only a higher one for 25. It found one for 1 of the 2 that had none.", "In 14 random cases with no spin in the narrower cells, VASP's r²SCAN+rVV10 gave the saddles' heights over their two ends within 0.008 eV of this program's on average (1.0% of their mean size), and 0.04 eV at worst."], "outcome": "The top is a saddle that was converged on DFT's forces, with a negative curvature along its mode. DFT relaxations from its two sides gave the structures before and after it. Those could stop at 0.05 eV/Å, so either may be a shelf and no true minimum.", "top_above_the_reactants_eV": {"covered": {"rev-vdW-DF2": 0.04, "r²SCAN+rVV10": 0.11, "optB88-vdW": 0.0, "RPBE": -0.09, "range": "0.20 eV, of values near zero (0.11 eV without RPBE)"}, "clean": {"rev-vdW-DF2": 0.27, "r²SCAN+rVV10": 0.35, "optB88-vdW": 0.21, "RPBE": 0.42}}, "top_above_the_free_molecule_eV": {"covered": {"rev-vdW-DF2": -4.17, "r²SCAN+rVV10": -4.72, "optB88-vdW": -4.39, "RPBE": -2.08, "range": "2.64 eV, 69% of their mean size (0.55 eV without RPBE)", "signs": "agree"}, "clean": {"rev-vdW-DF2": -4.16, "r²SCAN+rVV10": -4.48, "optB88-vdW": -4.27, "RPBE": -2.99}}, "rise_of_the_top_from_the_clean_face_eV": {"r²SCAN+rVV10": -0.24, "optB88-vdW": -0.12, "RPBE": 0.91, "signs": "differ, but only by RPBE's"}, "rates": {"about": "By transition-state theory, at kT/h over the highest in free energy of the top and the two sides, with no tunnelling, diffusion or count of equivalent paths. Where two fragments meet, a constant is per site, and is to be multiplied by both coverages. The adsorbate's atoms vibrate harmonically on a rigid slab, with imaginary modes and those under 50 cm⁻¹ raised to that, which understates the entropy of what is loosely bound. They leave out the layer's own vibrations and the entropy of its arrangements. The products apart have no energy here, so no rise to them is counted.", "°C": [200, 300, 400], "forward": {"rev-vdW-DF2_zero_point_change_to_the_top_eV": 0.0, "rev-vdW-DF2_prefactor_over_the_top_at_300_°C_per_s": "3.0e+12", "log10_rate_constant_per_s": {"rev-vdW-DF2": [12.1, 12.2, 12.2], "r²SCAN+rVV10": [11.3, 11.5, 11.6], "optB88-vdW": [12.4, 12.5, 12.5], "RPBE": [13.0, 13.1, 13.1], "range": [1.7, 1.6, 1.5], "range_without_RPBE": [1.1, 1.0, 0.9]}}, "from_the_gas": {"about": "Of an ideal gas that is trapped at every collision, and then either leaves or takes this step, on 15 sites a nm². It assumes a free way to where the path begins, which may be a ready hole in the layer, so the real chance may be orders of magnitude lower.", "collisions_per_site_and_s_at_10_Pa": [6600.0, 6000.0, 5600.0], "log10_chance_per_collision_if_the_way_in_is_free": {"rev-vdW-DF2": [0.0, 0.0, 0.0], "r²SCAN+rVV10": [0.0, 0.0, 0.0], "optB88-vdW": [0.0, 0.0, 0.0], "RPBE": [0.0, 0.0, 0.0], "range": [0.0, 0.0, 0.0], "range_without_RPBE": [0.0, 0.0, 0.0]}}}, "in_rev-vdW-DF2": {"apart": {"Cu(Me-amd)*": "Cu to 4 Al and 2 Cu; N to 1 Al (×2)"}, "along_the_path": {"before": {"eV_against_the_top_on_the_structures_mesh": -0.06, "parting_Cu1–N12_Å": 2.1, "bonded": "Cu to 4 Al and 2 Cu; N to 1 Al (×2)"}, "top": {"eV_against_the_top_on_the_structures_mesh": 0.0, "parting_Cu1–N12_Å": 2.5, "bonded": "Cu to 4 Al and 2 Cu; N to 1 Al (×2)"}, "after": {"eV_against_the_top_on_the_structures_mesh": -0.19, "parting_Cu1–N12_Å": 3.33, "bonded": "Cu to 4 Al and 2 Cu; N to 1 Al (×2)"}}, "at_the_top": {"bonds_to_the_slab_Å": {"Cu1–Al(s)": [2.4, 2.44, 2.45, 2.48], "Cu1–Cu(s)": [2.43, 2.51], "N6–Al(s)": [2.01], "N12–Al(s)": [2.03]}, "own_bonds_Å": {"C2–N6": 1.47, "N6–C7": 1.33, "C7–C8": 1.51, "C7–N12": 1.36, "N12–C13": 1.47}, "bader_charge_e": "not given, as its basins were doubtful", "work_function_eV": {"the_layer_alone": 2.29, "with_it": 2.02}, "wavenumbers_cm-1": "18 64 101 114 125 139 166 187 192 209 227 236 259 306 355 413 512 533 613 796 950 992 1017 1077 1085 1098 1118 1135 1329 1341 1369 1399 1412 1424 1429 1430 1441 1446 1489 2880 2884 2932 2940 2943 2975 2976 2988 3067", "to_the_nearest_spectators_Å": ["C2–H(l) 2.66", "H11–H(l) 2.67", "Cu1–H(l) 2.83"], "structure_Å": "Cu1 0.00 0.00 -0.16; C2 -3.89 -0.63 2.43; H3 -4.35 -1.43 1.83; H4 -3.66 -1.04 3.43; H5 -4.65 0.17 2.54; N6 -2.69 -0.15 1.74; C7 -1.97 0.79 2.33; C8 -2.29 1.19 3.76; H9 -1.73 2.07 4.07; H10 -2.08 0.37 4.46; H11 -3.37 1.41 3.84; N12 -0.97 1.41 1.67; C13 0.09 2.03 2.47; H14 0.95 2.24 1.81; H15 -0.22 2.99 2.93; H16 0.44 1.35 3.27; Al(s) -0.32 0.22 -2.60; Cu(s) 1.16 1.94 -1.27; Cu(s) -0.27 -2.18 -1.19; Al(s) -2.26 -0.92 -0.07; Al(s) 2.37 -0.29 -0.38; Al(s) -1.14 2.16 -0.21; H(l) -2.20 -2.68 2.31; H(l) -3.77 4.04 3.58; H(l) 0.35 -2.00 1.81"}}, "notes": ["Some of the clean face's values are from a cell of another width.", "Where a top lies below the reactants or the products, the barrier is only the rise to the higher of those."], "doubts": ["The barrier to getting through the layer from the gas has no estimate here, and may be what limits this step.", "Some of these results are doubtful; see the notes after them."], "notes_on_the_results": {"doubts": ["Cu(Me-amd)*, with the layer, moves an atom of the slab by about 0.89 Å, so it doesn't simply lie on the face as that was cut.", "On PET-MAD 10 of 56 starts of Cu(Me-amd)* broke up, so it may split where it reaches the slab, as most of those starts put it in a ready hole in the layer. Its state is only the lowest that stayed whole.", "In rev-vdW-DF2 1 of 5 starts of Cu(Me-amd)* on the clean face didn't stay as they were. The lowest of those became Cu* + Me-amd*, 0.28 eV below the given state, which may be short-lived.", "On a rigid slab the saddle has no imaginary mode, so its lowest one is left out of the rates.", "The top, with the layer, moves an atom of the slab by about 1.03 Å, so it doesn't simply lie on the face as that was cut."]}, "run_times": ["a search for a fragment's layers with the learned potential PET-MAD (230 atoms): 6,052 s on 16 vCPUs (AMD EPYC).", "anneals by molecular dynamics, and relaxations with a learned potential, and not DFT (170 atoms): 183 s on one shared H100.", "relaxations with a learned potential, and not DFT (170 atoms): 3 s on one shared H100.", "rev-vdW-DF2 relaxation of a slab in our DFT code, 5 runs (170 atoms): 210 to 326 s each on 16 vCPUs (AMD EPYC, Intel Xeon).", "rev-vdW-DF2 single point on a slab in our DFT code, with a search for lower electronic states, 4 runs (170 to 186 atoms): 59 to 509 s each on 16 vCPUs (AMD EPYC, Intel Xeon).", "a search for a fragment's poses with the learned potential PET-MAD (126 atoms): 1,882 s on 16 vCPUs (AMD EPYC).", "a search for a step's saddles with the learned potential PET-MAD, 2 runs (126 to 186 atoms): 2,111 to 5,583 s each on 16 vCPUs (Intel Xeon).", "a search for a fragment's poses among spectators with the learned potential PET-MAD (186 atoms): 1,687 s on 16 vCPUs (Intel Xeon).", "rev-vdW-DF2 search for a saddle and its ends in our DFT code, with the learned potential PET-MAD choosing the steps (186 atoms): 831 s on 16 vCPUs (Intel Xeon).", "r²SCAN+rVV10 single point on a slab in our DFT code, with a search for lower electronic states, 2 runs (170 to 186 atoms): 228 to 474 s each on 16 vCPUs (AMD EPYC, Intel Xeon).", "optB88-vdW single point on a slab in our DFT code, with a search for lower electronic states, 2 runs (170 to 186 atoms): 91 to 120 s each on 16 vCPUs (AMD EPYC, Intel Xeon).", "RPBE single point on a slab in our DFT code, with a search for lower electronic states, 2 runs (170 to 186 atoms): 101 to 224 s each on 16 vCPUs (Intel Xeon).", "rev-vdW-DF2 force constants of an adsorbate by finite differences in our DFT code, 3 runs (186 atoms): 686 to 1,012 s each on 16 vCPUs (AMD EPYC)."]}